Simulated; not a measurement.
{"formula": "Ba2Pd2Bi", "space_group": "Immm", "property": "optical response and colour of a metal", "method": {"name": "r²SCAN+rVV10", "program": "dft", "known_error": "In our tests on 21 metals, its reflectance near 633 nm missed the measured one by 4 percentage points in the median, but by 19 to 28 in copper, TiN and AuAl₂, and in an earlier test by 38 in VN."}, "notes": ["The spectrum is that of independent particles, without local fields or spin–orbit coupling. The free electrons' damping isn't calculated, but taken as 0.1 eV. The transitions between bands are smeared by 0.1 eV, and their lifetimes, which would smooth peaks and dips, are left out.", "A reflectance is a flat surface's at normal incidence, and the colour is that of its mirror reflection in daylight. They and ε are means over polarisations. The film is free-standing and has that mean ε, and the sunlight is AM1.5G. The sphere is far smaller than the wavelength, and a value for a range is a mean over photon energy. The dip is the lowest clear local minimum from 390 to 750 nm, and its place is only rough.", "The lowest plasmon is taken as the first energy at which ε₁ rises through zero with an ε₂ under 2, or under 5 if that zero is sharp. The strongest peak of energy loss can lie far higher. Over 8 eV ε₁ often grazes zero, so the plasmon can be many eV wide, and another zero could have counted. Its energy hasn't been tested against measurement."], "structure": {"cell": {"a": 4.814, "b": 6.175, "c": 9.496}, "sites": [["Ba", "4i", 0, 0, 0.2947], ["Pd", "4g", 0, 0.2765, 0], ["Bi", "2b", 0, 0.5, 0.5]], "relaxed_in": "r²SCAN+rVV10", "starting_structure": "a calculated one from the Alexandria database"}, "values": {"unscreened_plasma_energy_of_free_electrons_eV": 3.26, "least_unscreened_plasma_energy_over_polarisations_eV": 1.51, "polarisation_of_plasmon_and_onset": "along a", "lowest_plasmon_eV": 9.31, "interband_onset_eV": null, "reflectance_percent": {"450 nm": 40, "550 nm": 41, "633 nm": 43, "650 nm": 42}, "permittivity_at_633_nm": {"ε1": 6.0, "ε2": 13}, "dip_in_reflectance": {"wavelength_nm": 730, "reflectance_percent": 37}, "interband_ε2": {"0.5 eV": 25, "0.75 eV": 13, "1 eV": 14, "1.25 eV": 12, "1.5 eV": 10, "2 eV": 13, "3 eV": 9.9, "5 eV": 6.7}, "colour_CIELAB": {"L*": 70, "a*": 1, "b*": 2, "C*": 2}, "sunlight_absorbed_by_an_opaque_piece_percent": 55, "daylight_through_a_10_nm_film_percent": 37, "width_of_hyperbolic_range_eV": 0.68, "absorption_of_a_small_sphere_in_water_um2_per_um3": {"400 to 700 nm": 17, "700 to 1350 nm": 8.2}, "mean_interband_ε2_from_800_to_2500_nm": 14}, "ground_state": {"method": "r²SCAN+rVV10", "program": "dft", "energy_above_hull_meV_per_atom": 78, "magnetic_order": "none"}, "notes_on_the_results": {"notes": ["The free electrons' plasma energy is 3.26 eV (4.5 along a, 3.0 along b and 1.5 along c). The plasmon is given for light polarised along a, where the crystal conducts best. That polarisation's ε₁ first rises through zero at 1.58 eV, but with an ε₂ of 7.2 that is too damped to count as a plasmon. The lowest zero that is sharp, or has little loss, is the plasmon at 9.31 eV.", "Up to 8 eV, the mean ε₂ of the transitions between bands has a local peak of 13 at 2.0 eV. For light polarised along a, the ε₂ of the transitions between bands is already over 1 at 0.3 eV, the lowest energy that is looked at, so no onset is given. A clear window, in which it stays under 1 just above the plasmon, is looked for only where the plasmon lies under 5 eV.", "At 633 nm, depending on the polarisation, it reflects 41% along a, 47% along b and 40% along c, a contrast of 8 points by the unrounded values.", "Between 0.5 and 5 eV, a small sphere of it in water absorbs with its most prominent peak at 1.52 eV, where its cross-section for each volume is 12 μm² per μm³ and ε is −1.3 + 7.4i for the polarisation that absorbs most. By 5 eV that cross-section has risen further, to 73. The sphere's plasmon needs ε₁ near −3.5 and a small ε₂.", "From 0.45 eV to 1.13 eV the crystal is hyperbolic: ε₁ is negative for one polarisation and positive for another, and in both larger in size than ε₂. The loss matters least at 0.87 eV, where ε is −25 + 12i along a, 10 + 27i along b and 14 + 6.3i along c. Its lower end is set by the positive ε₁, and just beyond it ε is 7.4 + 7.9i along c. Its upper end is set by the negative ε₁, and just beyond it ε is −9.5 + 9.7i along a."]}, "run_times": {"this_property": ["r²SCAN+rVV10 single point with independent-particle optics (5 atoms, 540 k-points, 95 bands, k·p interpolation between the k-points): 86 s on 4 vCPUs (AMD EPYC)."]}}